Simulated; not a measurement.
{"step": "CH2C(C)CHO* + O* → CH2C(C)CO* + OH*", "face": "Ru(10-15)", "about": "Part of a network of reactions for the thermal atomic layer deposition of Ru on itself. The slab was cut from the crystal at rev-vdW-DF2's lattice (a = 2.711, c = 4.276 Å), and is 7.2 Å thick, with its lowest 50% of atoms held. It has narrow (0001) terraces, between steps of both close-packed sorts. In rev-vdW-DF2's tests of this slab with Cl, CO and an adatom, a finer k-mesh than the energies' moved an energy of adsorption by up to 0.01 eV (0.6%), a wider cell (where the site was the same) by 0.01 eV (0.6%), and more held layers by 0.13 eV (7.0%), where the percentages are of those energies' mean size.", "method": "Plane-wave PAW DFT in our DFT code. rev-vdW-DF2 made the structures and vibrations, from starts that learned potentials proposed, and r²SCAN+rVV10, optB88-vdW and RPBE are single points on those structures. optB88-vdW is close kin to rev-vdW-DF2, so their agreement shows little, and RPBE has no dispersion, so it binds large fragments too weakly. A star marks what is adsorbed. Each fragment is alone in its cell on a clean face, where a film that grows is crowded and rough. Energies are electronic, with no zero-point energy unless they say so. The slab is Ru80, with its lowest 40 atoms held, in a cell of 1.35 nm² by 22.5 Å, with a dipole correction. Its k-mesh is 2×2 shifted for structures and 3×3 for energies, which are extrapolated from a Gaussian smearing of 0.2 eV. Each energy had a search for lower electronic states. rev-vdW-DF2's also tested for a magnet, and the other methods have spin only where it found one. Wavenumbers are with the slab held still, so by the reduced mass the stretch of a bond to one of its atoms is too low, by up to about half where that atom is much the lighter. Reactants and products are each at their lowest found, and apart, from runs that aren't among those timed here. Atoms count as bonded within 1.22 times the sum of their covalent radii plus 0.1 Å, and hollows of different stacking aren't told apart.", "search": "The learned potential PET-MAD began 18 scans and 40 guesses with the bonds half made, and refined the lowest, which it also tried at 24 other places. Another learned potential climbed from 32 copies of the lowest tops. DFT tried 3 of the lowest paths, and a lower one may exist. Moves between sites and conformers are taken to be faster than the step. One calculator jumped between all these structures, which is the likely cause of any warning on its trajectory's energy.", "known_errors": ["Against 15 barriers of small molecules on Ru, Rh, Ir and NiAl, derived from measurements (three are those of functionals that match molecular beams, one of them RPBE), the mean absolute error was 0.41 eV (46% of the mean size) in rev-vdW-DF2, 0.50 (55%) in r²SCAN+rVV10, 0.35 (39%) in optB88-vdW and 0.16 (18%) in RPBE. On average rev-vdW-DF2 put the 7 from the gas 0.56 eV (77%) too low, the 5 splittings on the surface 0.29 eV (31%) too low and the 3 recombinations 0.28 eV (22%) too high. In rev-vdW-DF2, 29 differences between them of over 0.2 eV (0.87 on average) were 58% off, and 86% had the right sign. So rev-vdW-DF2 missed our pass mark (0.2 eV and 25%, with differences under 50% off and 85% right in sign). RPBE met it. Trends between faces are barely tested. No measured case had a halogen, a precursor or a large ligand, or was on Mo or a silicide.", "A random 162 steps were searched again on PET-MAD alone, about three times as hard and from another seed. In rev-vdW-DF2 its top was over 0.1 eV lower (about 14% of a typical barrier) in 24, and that much higher in 11. Only 10 of the lower ones were converged saddles that lead to the products, and those were at most 0.5 eV lower.", "As a test of the program alone, VASP made r²SCAN+rVV10 single points on the same structures for 1099 steps of smaller fragments without spin. Its barriers differed from our DFT code's by a mean 0.004 eV (0.6% of their mean size), and by at most 0.03."], "outcome": "The top is a saddle that was converged on DFT's forces, with a negative curvature along its mode. DFT relaxations from its two sides gave the structures before and after it. Those could stop at 0.05 eV/Å, so either may be a shelf and no true minimum.", "top_above_the_reactants_eV": {"rev-vdW-DF2": 1.75, "r²SCAN+rVV10": 1.76, "optB88-vdW": 1.91, "RPBE": 2.2, "range": "0.45 eV, 24% of their mean size (0.16 eV without RPBE)"}, "reaction_energy_eV": {"rev-vdW-DF2": 0.24, "r²SCAN+rVV10": 0.16, "optB88-vdW": 0.33, "RPBE": 0.52, "range": "0.36 eV, 115% of their mean size (0.17 eV without RPBE)", "signs": "agree"}, "rates": {"about": "By transition-state theory, at kT/h over the highest in free energy of the top and the two sides, with no tunnelling, diffusion or count of equivalent paths. Where two fragments meet, a constant is per site, and is to be multiplied by both coverages. The adsorbate's atoms vibrate harmonically on a rigid slab, with imaginary modes and those under 50 cm⁻¹ raised to that, which understates the entropy of what is loosely bound.", "°C": [200, 300, 400], "forward": {"rev-vdW-DF2_zero_point_change_to_the_top_eV": -0.18, "rev-vdW-DF2_prefactor_over_the_top_at_300_°C_per_s": "4.7e+12", "log10_rate_constant_per_s": {"rev-vdW-DF2": [-4.1, -1.1, 1.0], "r²SCAN+rVV10": [-4.2, -1.2, 0.9], "optB88-vdW": [-5.8, -2.5, -0.2], "RPBE": [-8.9, -5.1, -2.4], "range": [4.8, 4.0, 3.4], "range_without_RPBE": [1.7, 1.4, 1.2]}}, "backward": {"rev-vdW-DF2_zero_point_change_to_the_top_eV": -0.15, "rev-vdW-DF2_prefactor_over_the_top_at_300_°C_per_s": "4.2e+12", "log10_rate_constant_per_s": {"rev-vdW-DF2": [-1.8, 0.7, 2.5], "r²SCAN+rVV10": [-2.9, -0.1, 1.8], "optB88-vdW": [-2.6, 0.1, 2.0], "RPBE": [-3.7, -0.8, 1.2], "range": [1.9, 1.5, 1.3], "range_without_RPBE": [1.1, 0.8, 0.7]}}}, "in_rev-vdW-DF2": {"apart": {"CH2C(C)CHO*": "C to 3 Ru; C to 2 Ru; C to 1 Ru (×2); O to 1 Ru", "O*": "O to 2 Ru", "CH2C(C)CO*": "C to 3 Ru (×2); C to 2 Ru; C to 1 Ru; O to 2 Ru", "OH*": "O to 2 Ru"}, "along_the_path": {"before": {"eV_against_the_top_on_the_structures_mesh": -1.07, "parting_C6–H7_Å": 1.11, "forming_H7–O9_Å": 2.48, "bonded": "C to 3 Ru; C to 2 Ru; C to 1 Ru (×2); O to 2 Ru; O to 3 Ru"}, "top": {"eV_against_the_top_on_the_structures_mesh": 0.0, "parting_C6–H7_Å": 1.5, "forming_H7–O9_Å": 1.34, "bonded": "C to 3 Ru; C to 2 Ru (×2); C to 1 Ru; H to 1 Ru; O to 2 Ru; O to 3 Ru"}, "after": {"eV_against_the_top_on_the_structures_mesh": -1.43, "parting_C6–H7_Å": 3.7, "forming_H7–O9_Å": 0.98, "bonded": "C to 3 Ru (×2); C to 2 Ru; C to 1 Ru; O to 2 Ru (×2)"}}, "at_the_top": {"bonds_to_the_slab_Å": {"C1–Ru(s)": [1.98, 2.05, 2.09], "C2–Ru(s)": [2.3, 2.53], "C3–Ru(s)": [2.11], "C6–Ru(s)": [2.18, 2.33], "H7–Ru(s)": [1.91], "O8–Ru(s)": [2.22, 2.26], "O9–Ru(s)": [2.1, 2.14, 2.17]}, "own_bonds_Å": {"C1–C2": 1.46, "C2–C3": 1.45, "C3–H4": 1.1, "C3–H5": 1.1, "C2–C6": 1.48, "C6–O8": 1.35}, "bader_charge_e": -1.99, "bader_charges_e": {"C1": -0.51, "C2": -0.07, "C3": -0.18, "H4": 0.03, "H5": 0.05, "C6": 0.27, "H7": 0.36, "O8": -1.03, "O9": -0.92}, "work_function_eV": {"clean": 4.87, "with_it": 4.84}, "d_band_centre_of_the_bonded_atoms_when_clean_eV": -1.45, "largest_move_of_a_slab_atom_Å": 0.19, "wavenumbers_cm-1": "1699i 165 210 250 264 292 295 342 384 410 452 470 538 586 609 655 848 897 954 997 1055 1161 1248 1345 1379 2940 3026", "structure_Å": "C1 0.00 0.00 0.02; C2 0.46 1.15 0.80; C3 1.66 1.15 1.62; H4 1.90 0.18 2.07; H5 1.75 1.98 2.33; C6 -0.30 2.40 0.53; H7 -1.67 2.36 1.13; O8 0.29 3.60 0.69; O9 -3.01 2.35 1.22; Ru(s) 0.34 1.41 -1.48; Ru(s) 0.64 -1.33 -1.41; Ru(s) -1.83 -0.25 -0.68; Ru(s) 2.77 1.61 -0.12; Ru(s) -2.07 2.49 -0.73; Ru(s) -0.01 4.10 -1.44; Ru(s) 2.28 4.30 -0.13; Ru(s) -4.27 3.59 0.01; Ru(s) -4.01 0.93 0.02"}}, "run_times": ["a search for a fragment's poses with the learned potential PET-MAD (88 atoms): 498 s on 16 vCPUs (AMD EPYC).", "a search for a step's saddles with the learned potential PET-MAD (89 atoms): 1,758 s on 16 vCPUs (AMD EPYC).", "rev-vdW-DF2 search for a saddle and its ends in our DFT code, with the learned potential PET-MAD choosing the steps (89 atoms): 2,697 s on 16 vCPUs (Intel Xeon).", "rev-vdW-DF2 relaxation of a slab in our DFT code (80 atoms): 45 s on 16 vCPUs (AMD EPYC).", "rev-vdW-DF2 single point on a slab in our DFT code, with a search for lower electronic states, 3 runs (80 to 89 atoms): 29 to 466 s each on 16 vCPUs (AMD EPYC).", "r²SCAN+rVV10 single point on a slab in our DFT code, with a search for lower electronic states, 2 runs (80 to 89 atoms): 156 to 331 s each on 16 vCPUs (AMD EPYC).", "optB88-vdW single point on a slab in our DFT code, with a search for lower electronic states, 2 runs (80 to 89 atoms): 54 to 89 s each on 16 vCPUs (AMD EPYC, Intel Xeon).", "RPBE single point on a slab in our DFT code, with a search for lower electronic states, 2 runs (80 to 89 atoms): 37 to 81 s each on 16 vCPUs (AMD EPYC, Intel Xeon).", "searches for saddles and their ends with a learned potential, and not DFT (89 atoms): 20 s on one shared H100.", "rev-vdW-DF2 force constants of an adsorbate by finite differences in our DFT code, 2 runs (89 atoms): 447 to 1,326 s each on 16 vCPUs (AMD EPYC, Intel Xeon)."]}